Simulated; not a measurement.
{"formula": "CsCoRu2O8", "space_group": "R-3", "property": "magnetic ground state among collinear orders", "method": {"name": "r²SCAN+U (U = 2.3 eV on Co)", "program": "dft", "known_error": "On oxides and halides with a U in our tests, it told rightly whether a magnet has a net moment or is an antiferromagnet in 158 of 184, missed measured ordered moments by 0.3 μB on average, and gave an order to 10 of 11 that really have none. Its competing phases and elements may have used any of our builds. Put on one zero, their energies agreed within 0.13 meV per atom in nine of ten, but about one magnetic run in fifty ended in another state."}, "notes": ["The moments are spins alone, and a site's is that within a sphere whose radius is about 0.4 of its atom's shortest bond. That holds only a third to three quarters of a 4d or 5d ion's spin.", "A label such as O1 counts that element's sites, in the structure's order.", "The polarisation is averaged over about 0.1 eV, and is negative since it favours the spin of the negative moments."], "caution": "Some of these results are doubtful; see the notes after them.", "values": {"magnetic_order": "ferrimagnetic", "kind_of_order_is_decided_in_this_method": false, "net_moment_μB_per_formula_unit": 0.0, "site_moments_μB": {"Co": 2.49, "Ru": -0.55, "O1": -0.15, "O2": -0.09}, "spin_polarisation_at_fermi_level_percent": -100, "whole_band_gap_of_the_insulating_spin_eV": 2.07, "list_of_orders": [{"order": "the ground state's order (spins opposed in all of the Co–Ru pairs at 3.42 Å, all at 3.47 Å and none of the Ru–Ru pairs at 5.97 Å)", "energy_meV_per_magnetic_atom": -93}, {"order": "spins opposed in all of the Co–Ru pairs at 3.42 Å, all at 3.47 Å and all of the Ru–Ru pairs at 5.97 Å", "energy_meV_per_magnetic_atom": -92}, {"order": "spins opposed in all of the Co–Ru pairs at 3.42 Å, half at 3.47 Å and all of the Ru–Ru pairs at 5.97 Å", "energy_meV_per_magnetic_atom": -71}, {"order": "parallel spins", "energy_meV_per_magnetic_atom": 0}]}, "structure": {"cell": {"a": 5.211, "c": 25.945}, "sites": [["Cs", "3a", 0, 0, 0], ["Co", "3b", 0, 0, 0.5], ["Ru", "6c", 0, 0, 0.2321], ["O", "6c", 0, 0, 0.2989], ["O", "18f", 0.0017, 0.3625, 0.1216]], "relaxed_in": "r²SCAN+U (U = 2.3 eV on Co)", "starting_structure": "a calculated one from the Alexandria database"}, "ground_state": {"method": "r²SCAN+U", "program": "dft", "energy_above_hull_meV_per_atom": 86}, "notes_on_the_results": {"notes": ["By their coarse meshes of k-points, the list's energies can be several meV off.", "The magnetic order is undecided, since the states that were compared may fill their orbitals differently. The values are for the one that ends lowest. Spins are opposed in all of the Co–Ru pairs at 3.45 Å and in none of the Ru–Ru pairs at 4.54 Å.", "This is the lowest state found from 24 collinear starts. The list's distances and energies, per Co or Ru atom, are from rougher runs with fewer k-points, on one structure close to the final one. With the two compared states relaxed and with the full k-points, this state lies 87 meV per Co or Ru atom below parallel spins. The list leaves out further states, from −64 up.", "Parallel spins weren't found with it split alike, so the difference between the two isn't a coupling of spins alone.", "A distortion to a lower symmetry strains the crystal by up to 2.0% and shifts atoms by up to 0.05 Å, which is averaged out in the structure that is given.", "The electrons with a U may settle in several states, and this is the lowest that a search found in this cell. A run that starts from free atoms' orbitals, with high parallel spins, ends instead in an insulator with moments of 1.1 μB. That lies 35 meV per atom above the lowest state that a search of the orbitals finds, with both on a starting guess that a learned potential had relaxed and DFT hadn't.", "The ground state's Fermi level lies about 0.1 eV below a gap of about 0.6 eV, with 1 hole between them for every 12 atoms. It is a half-metal, with its gap in the spin of the positive moments.", "The crystal comes out as a metal with its U, which suits insulators: a U favours moments, and an order of charges or orbitals that would open a gap can be missed.", "The ground state leaves out spin–orbit coupling, which is strong on Ru, and can change or remove the moments, and with them the order and any gap."]}}